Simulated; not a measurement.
{"formula": "C7H11MnN2O4P", "space_group": "P2_1", "property": "one free layer's structure and bands, and the energy to peel it off the crystal", "method": {"name": "r²SCAN+rVV10, with HSE06 for the gap that is marked so", "program": "dft", "known_error": "Layers with moments or a Hubbard U are all but untested against measurement, and in our tests of r²SCAN+rVV10 on others its exfoliation energies lay within the wide scatter of measurements for three crystals and 35% under the one measurement for a fourth, the gaps of 11 monolayers were on average a fifth narrower than tunnelling spectra give on a substrate (which itself narrows them), and the ionisation energies of three dichalcogenides were within 0.15 eV of the usual values on a substrate, so that with the narrow gaps their affinities came out 0.4 to 0.6 eV too large, while wide-gap BN's ionisation energy was 1.5 eV too small. Those tests were all without HSE06."}, "notes": ["X lies along the layer's a, and Y along its b.", "The layer's values leave out spin–orbit coupling.", "The free layer keeps the order of spins that it has within the crystal, and no other was tried.", "The shortest contact between the crystal's layers is H–H.", "The layer was relaxed with about 14 Å of vacuum between its images, keeping its symmetry, and wasn't tested for distortions or unstable vibrations. Its cell is converged to about 0.3% by its stress, with any steps made between relaxations in fixed cells.", "The space group and the ground state are the bulk crystal's, as are the sizes of the errors in the later notes, though their warnings about the method hold for the layer too.", "The remaining notes are on the crystal's structure and ground state.", "Without a U, the gap in r²SCAN+rVV10 of a compound with moments on an open d shell can be several times too narrow.", "r²SCAN+rVV10 can choose the wrong magnetic order, or give one to a crystal that really has none."], "caution": "Some of these results are doubtful; see the notes after them.", "structure": {"free_layer": {"layer_group_in_its_standard_setting": "p2_111", "cell": {"a": 5.02, "b": 10.006, "gamma": 90.0}, "columns": ["element", "x", "y", "height_Å", "moment_within_its_sphere_μB"], "atoms": [["N", 0.7698, 0.3025, -2.511, 0.01], ["N", 0.0241, 0.5301, -1.757, 0.01], ["N", 0.9759, 0.0301, 1.757, -0.01], ["N", 0.2302, 0.8025, 2.511, -0.01], ["H", 0.8483, 0.142, -5.999, 0.0], ["H", 0.1343, 0.3341, -5.306, 0.0], ["H", 0.5059, 0.0565, -4.374, 0.0], ["H", 0.1767, 0.5264, -3.749, 0.0], ["H", 0.6792, 0.5886, -2.799, 0.0], ["H", 0.3216, 0.4152, -2.582, 0.0], ["H", 0.9074, 0.7219, -2.515, 0.0], ["H", 0.4664, 0.1679, -2.17, 0.0], ["H", 0.1756, 0.5779, -1.277, 0.0], ["H", 0.9899, 0.072, -1.161, 0.0], ["H", 0.7317, 0.9919, -0.868, 0.0], ["H", 0.2683, 0.4919, 0.868, 0.0], ["H", 0.0101, 0.572, 1.161, 0.0], ["H", 0.8244, 0.0779, 1.277, 0.0], ["H", 0.5336, 0.668, 2.17, 0.0], ["H", 0.0926, 0.2219, 2.515, 0.0], ["H", 0.6784, 0.9152, 2.582, 0.0], ["H", 0.3208, 0.0886, 2.799, 0.0], ["H", 0.8233, 0.0264, 3.749, 0.0], ["H", 0.4941, 0.5565, 4.374, 0.0], ["H", 0.8657, 0.8341, 5.306, 0.0], ["H", 0.1517, 0.642, 5.999, 0.0], ["Mn", 0.8469, 0.3709, -0.277, 4.12], ["Mn", 0.1531, 0.8709, 0.277, -4.12], ["C", 0.8249, 0.1871, -5.021, 0.0], ["C", 0.9844, 0.2936, -4.639, 0.0], ["C", 0.6352, 0.1395, -4.13, 0.0], ["C", 0.953, 0.3486, -3.37, 0.0], ["C", 0.1328, 0.4598, -2.901, 0.0], ["C", 0.6141, 0.2006, -2.892, 0.0], ["C", 0.8208, 0.6309, -2.084, 0.0], ["C", 0.1792, 0.1309, 2.084, 0.0], ["C", 0.3859, 0.7006, 2.892, 0.0], ["C", 0.8672, 0.9598, 2.901, 0.0], ["C", 0.047, 0.8486, 3.37, 0.0], ["C", 0.3648, 0.6395, 4.13, 0.0], ["C", 0.0156, 0.7936, 4.639, 0.0], ["C", 0.1751, 0.6871, 5.021, 0.0], ["P", 0.6408, 0.666, -0.54, 0.0], ["P", 0.3592, 0.166, 0.54, 0.0], ["O", 0.9132, 0.9825, -1.238, -0.01], ["O", 0.4003, 0.7518, -0.874, -0.03], ["O", 0.1607, 0.2292, -0.438, 0.03], ["O", 0.5565, 0.5267, -0.051, 0.03], ["O", 0.4435, 0.0267, 0.051, -0.03], ["O", 0.8393, 0.7292, 0.438, -0.03], ["O", 0.5997, 0.2518, 0.874, 0.03], ["O", 0.0868, 0.4824, 1.238, 0.01]], "relaxed_in": "r²SCAN+rVV10"}, "bulk_crystal": {"cell": {"a": 5.071, "b": 10.105, "c": 9.32, "beta": 90.96}, "sites": [["N", "2a", 0.0185, 0, 0.1892], ["N", "2a", 0.2252, 0.7262, 0.7182], ["H", "2a", 0.0498, 0.5936, 0.3987], ["H", "2a", 0.0177, 0.9752, 0.8705], ["H", "2a", 0.1228, 0.3099, 0.7424], ["H", "2a", 0.1616, 0.9868, 0.4063], ["H", "2a", 0.1709, 0.9521, 0.1411], ["H", "2a", 0.2775, 0.0517, 0.9056], ["H", "2a", 0.2872, 0.1173, 0.3001], ["H", "2a", 0.3385, 0.4464, 0.7179], ["H", "2a", 0.3576, 0.3846, 0.4984], ["H", "2a", 0.4087, 0.7408, 0.3165], ["H", "2a", 0.4914, 0.3696, 0.2458], ["Mn", "2a", 0.1377, 0.6698, 0.959], ["C", "2a", 0.0981, 0.6512, 0.6201], ["C", "2a", 0.1102, 0.0599, 0.3235], ["C", "2a", 0.1578, 0.6551, 0.475], ["C", "2a", 0.1936, 0.4031, 0.7897], ["C", "2a", 0.3579, 0.7381, 0.4293], ["C", "2a", 0.4109, 0.8097, 0.6728], ["C", "2a", 0.4854, 0.8175, 0.5305], ["P", "2a", 0.3621, 0.3774, 0.9609], ["O", "2a", 0.0948, 0.0637, 0.868], ["O", "2a", 0.1683, 0.3106, 0.0616], ["O", "2a", 0.3885, 0.7988, 0.0687], ["O", "2a", 0.4275, 0.5186, 0.0111]], "relaxed_in": "r²SCAN+rVV10", "starting_structure": "a measured one from the Crystallography Open Database"}}, "values": {"exfoliation_energy_meV_per_Å2": 17.2, "exfoliation_energy_meV_per_atom": 17, "exfoliation_energy_without_relaxing_the_layer_meV_per_Å2": 20.9, "layer_band_gap_eV": 1.29, "layer_gap_is_direct": true, "layer_valence_top_at": "X", "layer_conduction_bottom_at": "X", "layer_band_gap_hse06_eV": 2.87, "layer_ionisation_energy_eV": 2.84, "layer_electron_affinity_eV": 1.55, "layer_magnetic_order": "antiferromagnetic", "layer_thickness_between_outermost_nuclei_Å": 12.0, "layer_strain_when_freed_percent": -1.0, "layer_spacing_in_the_crystal_Å": 9.32, "shortest_contact_between_layers_Å": 2.14}, "ground_state": {"method": "r²SCAN+rVV10", "program": "dft", "energy_above_hull_meV_per_atom": 150, "magnetic_order": "antiferromagnetic"}, "notes_on_the_results": {"notes": ["The layer changes its shape when it's freed, with atoms moving by up to 1.9 Å.", "Where the edges lie is less sure than the gap, since other valleys may come close.", "In HSE06, by the DFT code, at the same positions and without spin–orbit coupling, the layer's gap is 2.87 eV. The crystal's gap in HSE06 is 3.25 eV."]}, "run_times": {"this_property": ["r²SCAN+rVV10 single point, 8 runs (52 atoms, spin-polarised): from 19 s to 43 s (both of those: 45 k-points) on 16 vCPUs (AMD EPYC), summing to 4.2 min.", "r²SCAN+rVV10 relaxation in a fixed cell, 5 runs (52 atoms, 15 k-points, spin-polarised, cell with vacuum): from 1.8 min (9 steps) to 3.3 min (18 steps) on 16 vCPUs (AMD EPYC), summing to 11 min.", "r²SCAN+rVV10 single point, 3 runs (52 atoms, spin-polarised): from 33 s to 40 s (both of those: 45 k-points) on 16 vCPUs (AMD EPYC), summing to 1.8 min.", "r²SCAN+rVV10 relaxation in a fixed cell (52 atoms, 45 k-points, spin-polarised, 13 steps): 1.8 min on 16 vCPUs (AMD EPYC).", "r²SCAN+rVV10 single point with band energies, 2 runs (52 atoms, 15 k-points, spin-polarised, cell with vacuum): 71 s (bands at 14 k-points) and 2.0 min (bands at 50 k-points) on 16 vCPUs (AMD EPYC).", "HSE06 single point with band energies (52 atoms, 6 k-points, bands at 2 k-points, spin-polarised, cell with vacuum): 78 s on 32 vCPUs (AMD EPYC).", "HSE06 single point with band energies (52 atoms, 16 k-points, bands at 3 k-points, spin-polarised): 97 s on 16 vCPUs (AMD EPYC).", "Together these used 7.0 vCPU-hours."]}}